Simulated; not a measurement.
{"formula": "KCu3Se2", "space_group": "C2/m", "property": "band gap under pressure", "method": {"name": "r²SCAN, from cells of slightly less and more volume with the shape and atoms relaxed, at 0 K", "program": "dft", "known_error": "In our tests of r²SCAN on nine mostly stiff crystals without moments, the gap's dE/d ln V was on average 1.0 eV from the measured one and its dE/dP 7 meV per GPa, though a soft crystal's error per GPa can be many times that."}, "notes": ["The remaining notes are on the crystal's structure and ground state.", "r²SCAN puts Cu's and Ag's filled d levels too high, so such a compound's gap is typically 0.6 to 1.1 eV too narrow, and can close."], "caution": "The crystal's structure or ground state is in some doubt; see the notes after the results.", "values": {"gap_slope_with_pressure_meV_per_GPa": 25.0, "gap_slope_with_log_volume_eV": -1.07, "least_direct_gap_slope_with_log_volume_eV": -1.37, "hydrostatic_bulk_modulus_GPa": 42.8}, "structure": {"cell": {"a": 15.172, "b": 3.995, "c": 8.4, "beta": 112.23}, "sites": [["K", "4i", 0.1356, 0, 0.0477], ["Cu", "4i", 0.0603, 0, 0.4135], ["Cu", "4i", 0.3106, 0, 0.5527], ["Cu", "4i", 0.4143, 0, 0.3775], ["Se", "4i", 0.1976, 0, 0.6878], ["Se", "4i", 0.4777, 0, 0.7663]], "relaxed_in": "r²SCAN", "starting_structure": "a calculated one from the Open Quantum Materials Database"}, "ground_state": {"method": "r²SCAN", "program": "dft", "energy_above_hull_meV_per_atom": 23, "band_gap_eV": 0.39, "magnetic_order": "none"}, "notes_on_the_results": {"notes": ["With 1% less and more volume (steps of 0.01 in ln V), and the shape and atoms relaxed, the pressure changes by +0.44 and −0.41 GPa, which is a bulk modulus of 42.8 GPa. Each 1% of volume changes a by 0.25%, b by 0.26% and c by 0.48%, and the angles too.", "The r²SCAN gap changes by +11 meV when squeezed and by −11 meV when stretched, so dE/d ln V is −1.07 eV and dE/dP is 25.0 meV per GPa.", "The least direct gap changes by +14 meV when squeezed and by −14 meV when stretched, so its dE/d ln V is −1.37 eV and its dE/dP is 32.1 meV per GPa.", "The remaining notes are on the crystal's structure and ground state.", "Learned potentials relaxed some other structures of this formula and put them higher, and DFT didn't calculate them, so one may still be lower."]}, "run_times": {"this_property": ["r²SCAN relaxation in a fixed cell, 7 runs (12 atoms, 200 k-points): from 14 s (2 steps) to 29 s (4 steps) on 16 vCPUs (AMD EPYC), summing to 2.4 min.", "r²SCAN single point with band energies, 3 runs (12 atoms, 108 k-points, bands at 46 k-points): 9 to 10 s each on 16 vCPUs (AMD EPYC), summing to 29 s.", "Together these used 46 vCPU-minutes."]}}